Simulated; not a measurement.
{"formula": "CaZn2(BO3)2", "space_group": "P-3", "property": "one free layer's structure and bands, and the energy to peel it off the crystal", "method": {"name": "r²SCAN+rVV10, with HSE06 for the gap that is marked so", "program": "dft", "known_error": "In our tests its exfoliation energies lay within the wide scatter of measurements for three crystals and 35% under the one measurement for a fourth, the gaps of 11 monolayers were on average a fifth narrower than tunnelling spectra give on a substrate (which itself narrows them), and the ionisation energies of three dichalcogenides were within 0.15 eV of the usual values on a substrate, so that with the narrow gaps their affinities came out 0.4 to 0.6 eV too large, while wide-gap BN's ionisation energy was 1.5 eV too small. Those tests were all without HSE06."}, "notes": ["Here k is in the reciprocal vectors of the layer's cell.", "The layer's values leave out spin–orbit coupling.", "The layer was relaxed with about 14 Å of vacuum between its images, keeping its symmetry, and wasn't tested for distortions or unstable vibrations. Its cell is converged to about 0.3% by its stress, with any steps made between relaxations in fixed cells.", "The space group and the ground state are the bulk crystal's, as are the sizes of the errors in the later notes, though their warnings about the method hold for the layer too.", "The remaining notes are on the crystal's structure and ground state.", "The gap in r²SCAN+rVV10 is typically 20 to 30% too narrow, by our tests."], "caution": "Some of these results are doubtful; see the notes after them.", "structure": {"free_layer": {"layer_group_in_its_standard_setting": "p-3", "cell": {"a": 5.063, "b": 5.063, "gamma": 120.0}, "columns": ["element", "x", "y", "height_Å"], "atoms": [["Ca", 0.0, 0.0, 0.0], ["Zn", 0.3333, 0.6667, -1.579], ["Zn", 0.6667, 0.3333, 1.579], ["B", 0.6667, 0.3333, -1.46], ["B", 0.3333, 0.6667, 1.46], ["O", 0.3939, 0.3311, -1.422], ["O", 0.6689, 0.0628, -1.422], ["O", 0.9372, 0.6061, -1.422], ["O", 0.0628, 0.3939, 1.422], ["O", 0.3311, 0.9372, 1.422], ["O", 0.6061, 0.6689, 1.422]], "relaxed_in": "r²SCAN+rVV10"}, "bulk_crystal": {"cell": {"a": 5.063, "c": 5.796}, "sites": [["Ca", "1a", 0, 0, 0], ["Zn", "2d", "1/3", "2/3", 0.2952], ["B", "2d", "1/3", "2/3", 0.757], ["O", "6g", 0.0623, 0.3948, 0.7563]], "relaxed_in": "r²SCAN+rVV10", "starting_structure": "a calculated one from the Alexandria database"}}, "values": {"exfoliation_energy_meV_per_Å2": 24.2, "exfoliation_energy_meV_per_atom": 49, "exfoliation_energy_from_a_better_stacking_meV_per_Å2": 48.5, "layer_band_gap_eV": 4.34, "layer_gap_is_direct": false, "layer_least_direct_gap_eV": 4.67, "layer_valence_top_at": "a point near k = (0.24, 0.37)", "layer_conduction_bottom_at": "Γ", "layer_band_gap_hse06_eV": 5.5, "layer_ionisation_energy_eV": 6.39, "layer_electron_affinity_eV": 2.05, "layer_magnetic_order": "none", "layer_thickness_between_outermost_nuclei_Å": 3.16, "layer_strain_when_freed_percent": 0.0, "layer_spacing_in_the_crystal_Å": 5.8, "shortest_contact_between_layers_Å": 2.68}, "ground_state": {"method": "r²SCAN+rVV10", "program": "dft", "energy_above_hull_meV_per_atom": 122, "magnetic_order": "none"}, "notes_on_the_results": {"notes": ["By an estimate from runs of rigid layers, the crystal would gain 24.3 meV/Å² by sliding its layers to another stacking.", "Where the edges lie is less sure than the gap, since other valleys may come close.", "In HSE06, by the DFT code, at the same positions and without spin–orbit coupling, the layer's gap is 5.50 eV, indirect by 0.33 eV. The crystal's gap in HSE06 is 5.18 eV.", "The shortest contact between the crystal's layers is Zn–B, which may be partly a chemical bond, unlike those in the van der Waals crystals of our tests."]}, "run_times": {"this_property": ["r²SCAN+rVV10 single point, 37 runs (11 atoms): from 6 s to 14 s (both of those: 5×5×5 k-mesh) on 4 vCPUs (AMD EPYC), summing to 6.5 min.", "r²SCAN+rVV10 relaxation in a fixed cell, 2 runs (11 atoms, 25 k-points, cell with vacuum): 13 s (7 steps) and 13 s (6 steps) on 4 vCPUs (AMD EPYC).", "r²SCAN+rVV10 single point with band energies (11 atoms, 25 k-points, bands at 36 k-points, cell with vacuum): 6 s on 16 vCPUs (AMD EPYC).", "r²SCAN+rVV10 single point with band energies, 2 runs (11 atoms, 25 k-points, cell with vacuum): 12 s (bands at 15 k-points) and 15 s (bands at 18 k-points) on 4 vCPUs (AMD EPYC).", "HSE06 single point with band energies, 2 runs (11 atoms): 15 s (4×4×4 k-mesh, bands at 2 k-points) and 17 s (32 k-points, bands at 1 k-point, cell with vacuum) on 16 vCPUs (AMD EPYC).", "Together these used 40 vCPU-minutes."]}}